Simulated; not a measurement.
{"formula": "MgRhIn", "space_group": "P4_2/mmc", "property": "Bader charges", "method": {"name": "r²SCAN, with Bader's analysis of the density", "program": "our DFT code", "known_error": "In our tests on over 100 crystals, our DFT code's and VASP's mean charges of an element differed by 0.01 e in the median, and by about 0.3 e at most, in perchlorates, where our DFT code's match a calculation with all the electrons."}, "notes": ["A Bader charge is not an oxidation state: in a salt it's usually smaller, and in an alloy it also counts how the atoms share the space.", "Our own script averages the atoms' charges, and gives any maximum of the density on a bond between two like atoms of a non-metal or metalloid to those atoms.", "Electrons between the atoms, as in an electride, count as an atom's unless the density has a maximum there."], "values": {"mean_charges_e": {"Mg": 1.54, "Rh": -1.59, "In": 0.05}, "mean_basin_volumes_Å3": {"Mg": 7.0, "Rh": 27.2, "In": 26.5}}, "structure": {"cell": {"a": 4.515, "c": 5.952}, "sites": [["Mg", "2c", 0, 0.5, 0], ["Rh", "2e", 0, 0, 0.25], ["In", "2d", 0, 0.5, 0.5]], "relaxed_in": "r²SCAN", "starting_structure": "a calculated one from the Alexandria database"}, "ground_state": {"method": "r²SCAN", "program": "our DFT code", "energy_above_hull_meV_per_atom": 0, "magnetic_order": "none"}, "run_times": {"this_property": ["Our DFT code, r²SCAN single point with Bader charges (6 atoms, 720 k-points): 16 s on 4 vCPUs (AMD EPYC)."]}}